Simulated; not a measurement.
{"formula": "Ca2UPuN4", "space_group": "P2/m", "property": "electric field gradients and quadrupole couplings", "method": {"name": "r²SCAN", "program": "dft", "known_error": "In our tests on 74 crystals, none a known magnet or with a U, 83 quadrupole couplings lay typically 10% from the measured ones, but small ones can be far off, and in four salts with nearly degenerate d orbitals Fe's Mössbauer splittings were mostly 1.6 to 3 times too large."}, "notes": ["The gradients are for atoms at rest. Vzz is the tensor's principal value of largest size. A coupling is the size of eQVzz/h, for the isotope's tabulated quadrupole moment Q (Stone, IAEA, INDC(NDS)-0833, 2021). A site's number counts its element's sites in the structure's order.", "Spin–orbit coupling is left out, which can move the gradients at and beside U and Pu. In our tests it moved some heavy elements' by next to nothing, and Bi's in Bi₂Se₃ by over half.", "The gradients are those of the magnetic state, whose order, uneven filling of the orbitals or slight distortion can give a site a gradient or an asymmetry that the structure's symmetry forbids. Where it makes a site's atoms differ, the largest is given. An NQR line leaves out the hyperfine field of that order, which would split it.", "The remaining notes are on the crystal's structure and ground state.", "A partly filled 5f shell has several states in r²SCAN, and a calculation can end in one that is up to 0.1 eV per atom above the lowest, with another gap and another ranking of the magnetic orders. In our tests, r²SCAN's volumes for metals with moments on uranium, plutonium or americium ran from 6% too small to 15% too large. In our tests against measurement, r²SCAN bound U₂N₃ too strongly, by 0.12 to 0.15 eV per atom, though it had UN's formation energy right.", "The ground state's moments on uranium and plutonium are the spins alone, without the orbital moments that spin–orbit coupling brings. The real moments on uranium and plutonium, and their order, may be quite different, and in many such metals they vanish.", "r²SCAN can give a metal moments that are too large, or that the real one lacks, and can choose the wrong order."], "caution": "Some of these results are doubtful; see the notes after them.", "structure": {"cell": {"a": 6.011, "b": 3.525, "c": 6.09, "beta": 109.23}, "sites": [["Ca", "1a", 0, 0, 0], ["Ca", "1f", 0, 0.5, 0.5], ["U", "1e", 0.5, 0.5, 0], ["Pu", "1g", 0.5, 0, 0.5], ["N", "2m", 0.2821, 0, 0.7712], ["N", "2n", 0.2825, 0.5, 0.2389]], "relaxed_in": "r²SCAN", "starting_structure": "a calculated one from the Alexandria database"}, "values": {"sites": {"Ca1": {"Vzz_1e21_V_per_m2": -1.86, "asymmetry": 0.56, "isotope": "43Ca", "quadrupole_coupling_size_MHz": 1.83, "highest_NQR_line_MHz": 0.38}, "Ca2": {"Vzz_1e21_V_per_m2": -1.37, "asymmetry": 0.2, "isotope": "43Ca", "quadrupole_coupling_size_MHz": 1.36, "highest_NQR_line_MHz": 0.289}, "U": {"Vzz_1e21_V_per_m2": null}, "Pu": {"Vzz_1e21_V_per_m2": null}, "N1": {"Vzz_1e21_V_per_m2": 1.04, "asymmetry": 0.48, "Vzz_axis": "at 51° to its shortest bond (to U)", "isotope": "14N", "quadrupole_coupling_size_MHz": 0.513, "highest_NQR_line_MHz": 0.446}, "N2": {"Vzz_1e21_V_per_m2": 0.66, "asymmetry": 0.48, "Vzz_axis": "at 56° to its shortest bond (to U)", "isotope": "14N", "quadrupole_coupling_size_MHz": 0.324, "highest_NQR_line_MHz": 0.282}}}, "ground_state": {"method": "r²SCAN", "program": "dft", "energy_above_hull_meV_per_atom": 29, "magnetic_order": "ferromagnetic", "kind_of_order_is_decided_in_this_method": false}, "notes_on_the_results": {"notes": ["In 10²¹ V/m², Vzz comes out as +32.5 (asymmetry 0.16) at U and +35.7 (asymmetry 0.54) at Pu. That isn't given as a value, since the f shell may be partly filled, and this calculation can't be relied on for which of its orbitals are filled.", "By Löwdin's projections, N1's p orbital along the axis of Vzz holds 1.35 electrons, and the two across it 1.38 each on average; N2's p orbital along the axis of Vzz holds 1.36 electrons, and the two across it 1.37 each on average. These counts move charge from anions to cations, so they compare only between sites with like neighbours, and to about 0.03 electron. In our tests an imbalance of under 0.2 electron followed the gradient poorly.", "At Ca1 and Ca2, a coarser mesh of k-points may change the gradient by up to a quarter, or by 0.04 × 10²¹ V/m² where it is small.", "The remaining notes are on the crystal's structure and ground state.", "The magnetic order is undecided, since the states that were compared may fill their orbitals differently.", "DFT can miss strong correlation in the 5f bands of uranium and plutonium, so the real states at the Fermi level may be quite different.", "The ground state's bands, in r²SCAN, touch or overlap only slightly, and that functional can close a real gap.", "Spin–orbit coupling takes the ground state's density of states at the Fermi level from 0.19 to 0.35 per eV per atom."]}, "run_times": {"this_property": ["r²SCAN single point with electric field gradients, 2 runs (8 atoms, spin-polarised): 4.4 min (1,458 k-points) and 8.6 min (3,192 k-points) on 16 vCPUs (Intel Xeon).", "r²SCAN single point (8 atoms, 686 k-points, spin-polarised): 3.4 min on 16 vCPUs (Intel Xeon).", "Together these used 4.4 vCPU-hours."]}}